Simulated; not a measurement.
{"formula": "BaMnTeO6", "space_group": "P312", "property": "magnetic ordering temperature, exchange couplings and magnons", "method": {"name": "r²SCAN+U (U = 1.7 eV on Mn) fit to collinear orders' energies, with a classical Monte Carlo", "program": "The DFT code and UppASD 6.0.2", "known_error": "On oxides and fluorides with a U it was mostly too low, and came within a quarter of the measured ordering temperature for 7 of 9 in our first test but only 1 of 11 in a second, where it gave 0.1 to 2 times the measured one, and it was far too high for a ferromagnetic iodide."}, "notes": ["These values belong to the calculated collinear order, which may well not be the real one, and another order would have others.", "The couplings are from the energies of collinear orders, with the relaxed crystal held. 16 runs were made, in cells of up to 36 atoms. The k-meshes have 18 to 48 points.", "The model leaves out anisotropy, which can hold a collinear order against a small gain.", "The Curie–Weiss temperature is much rougher than an ordering temperature, and can have the wrong sign where couplings compete.", "A coupling's neighbours are the number of such pairs that an atom of its first site has, on average.", "With the same couplings, quantum spins S would have mean-field and Curie–Weiss temperatures (S + 1)/S times as large as these classical ones.", "With a U the couplings and magnons may still be too strong. Classical spins order too low, which can hide that in the temperature.", "The values leave out spin–orbit coupling.", "The remaining notes are on the crystal's structure and ground state.", "In our tests on oxides, the gap in r²SCAN with a U missed measured ones by 0.5 eV on average, and was about as often too wide as too narrow.", "r²SCAN+U can choose the wrong magnetic order, or give one to a crystal that really has none."], "caution": "Some of these results are doubtful; see the notes after them.", "values": {"neel_temperature_K": null, "mean_field_temperature_K": null, "curie_weiss_temperature_K": -5.8, "model_keeps_the_order": false, "magnon_bandwidth_meV": null, "mean_spins_with_what_they_induce_μB": {"Mn": 3.0}, "chief_couplings": [{"pair": "Mn–Mn", "distance_Å": 5.12, "neighbours": 6, "spins": "67% opposed", "J_meV": -0.24}, {"pair": "Mn–Mn", "distance_Å": 5.82, "neighbours": 2, "spins": "parallel", "J_meV": 0.01}, {"pair": "Mn–Mn", "distance_Å": 7.75, "neighbours": 6, "spins": "67% opposed", "J_meV": -0.01}, {"pair": "Mn–Mn", "distance_Å": 8.86, "neighbours": 6, "spins": "67% opposed", "J_meV": -0.01}]}, "structure": {"cell": {"a": 5.115, "c": 5.824}, "sites": [["Ba", "1a", 0, 0, 0], ["Mn", "1d", "1/3", "2/3", 0.5], ["Te", "1f", "2/3", "1/3", 0.5], ["O", "6l", 0.0028, 0.386, 0.6854]], "relaxed_in": "r²SCAN+U (U = 1.7 eV on Mn)", "starting_structure": "a calculated one from the Alexandria database"}, "ground_state": {"method": "r²SCAN+U", "program": "dft", "energy_above_hull_meV_per_atom": 0, "magnetic_order": "antiferromagnetic"}, "notes_on_the_results": {"notes": ["They are fitted to E = −Σ J e·e over pairs of unit vectors, so a positive J favours parallel spins. There are 5 couplings, out to 8.9 Å, which take in those of longer bonds. Of the couplings, 1 is too small to tell from none, and taken as none. The fit misses the energies by 0.01 meV per spin, where those energies span 1.0 meV per spin.", "All of one atom's couplings add up to: Mn +0.53 meV. In such a sum each counts as positive where it favours this order. In the model, parallel spins lie 1.0 meV per spin above this order, with the structure held.", "Cooled in UppASD, the model ends in a spiral or canted state, 0.10 meV per spin below this order. That gain is 27.9% of the cooled state's energy. In that state the Mn–Mn pairs at 5.12 Å that are parallel in this order have a mean cosine of −0.50, and the Mn–Mn pairs at 5.12 Å that are opposed in this order have a mean cosine of −0.50.", "In a classical Monte Carlo (UppASD) the cooled state orders at 1.2 K, against 2.8 K in mean field. Since that state isn't the collinear order that was calculated, neither of its temperatures is given as a value."]}, "run_times": {"this_property": ["r²SCAN+U single point, 6 runs (18 atoms, spin-polarised): from 13 s (48 k-points) to 26 s (36 k-points) on 4 vCPUs (AMD EPYC), summing to 1.9 min.", "r²SCAN+U single point, 10 runs (36 atoms, spin-polarised): from 11 s (18 k-points) to 31 s (24 k-points) on 16 vCPUs (AMD EPYC), summing to 3.4 min.", "UppASD, classical Heisenberg Monte Carlo temperature scan with the model's ground state (2 spins and 20 couplings per cell, supercells of some thousands of spins): 15 s on 16 vCPUs (AMD EPYC).", "Together these used 66 vCPU-minutes."]}}